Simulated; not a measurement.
{"formula": "Sr6AgSi2", "space_group": "Immm", "property": "plasma frequency and Fermi velocity", "method": {"name": "r²SCAN", "program": "The DFT code and BoltzTraP2 26.3.1", "known_error": "In our tests on 28 metals, its plasma frequencies missed the measured ones by 13% in the median and were mostly too high, most of all in the magnets Fe and FeSn, at 1.7 and 2.6 times the measured."}, "notes": ["BoltzTraP2 interpolated the bands from 145 irreducible k-points. The sums over the Fermi surface are at 300 K, without spin–orbit coupling. The plasma frequency is Drude's, unscreened. All electrons are taken to have one mean free path λ, which isn't calculated. Correlations that make electrons heavier are left out.", "These are the figures of the magnetic order that is given, and can change much with that order.", "The remaining notes are on the crystal's structure and ground state.", "r²SCAN can give a metal moments that are too large, or that the real one lacks, and can choose the wrong order."], "structure": {"cell": {"a": 10.568, "b": 10.798, "c": 11.406}, "sites": [["Sr", "8l", 0, 0.3116, 0.3224], ["Sr", "8m", 0.1978, 0, 0.2328], ["Sr", "8n", 0.1801, 0.2833, 0], ["Ag", "2a", 0, 0, 0], ["Ag", "2c", 0.5, 0.5, 0], ["Si", "4e", 0.3745, 0, 0], ["Si", "4j", 0.5, 0, 0.3928]], "relaxed_in": "r²SCAN", "starting_structure": "a calculated one from the Alexandria database"}, "values": {"plasma_frequency_eV": 1.57, "rms_fermi_velocity_1e5_m_per_s": 3.23, "resistivity_times_mean_free_path_1e-16_ohm_m2": 69.6, "lowest_plasma_frequency_eV": 1.25, "highest_plasma_frequency_eV": 1.98, "resistivity_times_mean_free_path_along_best_axis_1e-16_ohm_m2": 51.6, "resistivity_times_mean_free_path_along_worst_axis_1e-16_ohm_m2": 94.7, "spin_polarisation_of_current_percent": -3}, "ground_state": {"method": "r²SCAN", "program": "dft", "energy_above_hull_meV_per_atom": 89, "magnetic_order": "ferromagnetic"}, "notes_on_the_results": {"notes": ["The plasma frequency is 1.98 eV along c, 1.41 along b and 1.25 along a, with a root mean square of 1.57.", "The resistivity times λ is 51.6 × 10⁻¹⁶ Ω m² along c, 76.1 along b and 94.7 along a, with a harmonic mean of 69.6.", "The mean plasma frequency is 1.10 eV for the majority spin and 1.13 eV for the minority spin, which add in squares. In these sums the two spins have 0.24 and 0.09 states per eV and atom, with root-mean-square velocities of 2.65 and 4.36 × 10⁵ m/s. With one relaxation time, the current's spin polarisation is 3%, in favour of the minority spin."]}, "run_times": {"this_property": ["r²SCAN single point with band energies, 5 runs (18 atoms, 192 k-points, spin-polarised): from 74 s (bands at 64 k-points) to 4.1 min (bands at 320 k-points) on 16 vCPUs (Intel Xeon), summing to 12 min.", "BoltzTraP2, band interpolation and Boltzmann transport, 3 runs (18 atoms): from 3 s (15 bands, 25 irreducible k-points) to 3 s (16 bands, 145 irreducible k-points) on 4 vCPUs (AMD EPYC), summing to 9 s.", "Together these used 3.2 vCPU-hours."]}}